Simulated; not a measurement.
{"formula": "LaMnSi", "space_group": "P4/nmm", "property": "plasma frequency and Fermi velocity", "method": {"name": "r²SCAN", "program": "The DFT code and BoltzTraP2 26.3.1", "known_error": "In our tests on 28 metals, its plasma frequencies missed the measured ones by 13% in the median and were mostly too high, most of all in the magnets Fe and FeSn, at 1.7 and 2.6 times the measured."}, "notes": ["BoltzTraP2 interpolated the bands from 942 irreducible k-points. The sums over the Fermi surface are at 300 K, without spin–orbit coupling. The plasma frequency is Drude's, unscreened. All electrons are taken to have one mean free path λ, which isn't calculated. Correlations that make electrons heavier are left out.", "These are the figures of the magnetic order that is given, and can change much with that order.", "The remaining notes are on the crystal's structure and ground state.", "r²SCAN can give a metal moments that are too large, or that the real one lacks, and can choose the wrong order.", "r²SCAN's large moments on Mn made several metals' volumes over 5% too large in our tests."], "values": {"plasma_frequency_eV": 1.17, "rms_fermi_velocity_1e5_m_per_s": 1.96, "resistivity_times_mean_free_path_1e-16_ohm_m2": 78.3, "lowest_plasma_frequency_eV": 1.03, "highest_plasma_frequency_eV": 1.24, "resistivity_times_mean_free_path_along_best_axis_1e-16_ohm_m2": 73.5, "resistivity_times_mean_free_path_along_worst_axis_1e-16_ohm_m2": 90.0}, "structure": {"origin_choice": 2, "cell": {"a": 4.203, "c": 7.539}, "sites": [["La", "2c", 0.25, 0.25, 0.3302], ["Mn", "2a", 0.75, 0.25, 0], ["Si", "2c", 0.25, 0.25, 0.8067]], "relaxed_in": "r²SCAN", "starting_structure": "a calculated one from the Materials Project"}, "ground_state": {"method": "r²SCAN", "program": "dft", "energy_above_hull_meV_per_atom": 0, "magnetic_order": "antiferromagnetic"}, "notes_on_the_results": {"notes": ["The plasma frequency is 1.24 eV in the ab plane and 1.03 along c, with a root mean square of 1.17.", "The resistivity times λ is 73.5 × 10⁻¹⁶ Ω m² in the ab plane and 90.0 along c, with a harmonic mean of 78.3."]}, "run_times": {"this_property": ["r²SCAN single point with band energies (6 atoms, 648 k-points, bands at 65 k-points, spin-polarised): 33 s on 4 vCPUs (AMD EPYC).", "r²SCAN single point with band energies, 6 runs (6 atoms, 648 k-points, spin-polarised): from 17 s to 52 s (both of those: bands at 320 k-points) on 16 vCPUs, summing to 3.8 min.", "BoltzTraP2, band interpolation and Boltzmann transport, 4 runs (6 atoms, 8 bands): from 2 s (65 irreducible k-points) to 5 s (942 irreducible k-points) on 4 vCPUs (AMD EPYC), summing to 12 s.", "Together these used 64 vCPU-minutes."]}}